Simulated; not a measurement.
{"formula": "Y3Zn4Al2", "space_group": "C2/m", "property": "relaxed structure and formation energy", "method": {"name": "r²SCAN", "program": "dft", "known_error": "On alloys and other crystals with few anions or none in our tests, it missed measured formation enthalpies by 0.05 eV per atom and volumes by 1.5% on average. Its competing phases and elements may have used one too. Put on one zero, their energies agreed within 0.13 meV per atom in nine of ten, but about one magnetic run in fifty ended in another state."}, "notes": ["A learned potential took the relaxation's first steps, and DFT finished it. No distortion of lower symmetry was looked for, except any that an order of spins or orbitals brings, so the crystal may be unstable against one.", "The hull is built from a list of measured and predicted phases of these elements, in the same method. Most of those were relaxed by a learned potential and then loosely by DFT, which in a few left the potential's cell as it was.", "In our tests the cohesive energies of 22 transition metals missed by 0.4 eV per atom on average, and a compound carries its elements' errors in proportion.", "The states at the Fermi level are averaged over about 0.1 eV.", "A label such as Y1 counts that element's sites, in the structure's order.", "The formation energy is relative to hcp Y (ferromagnetic in r²SCAN, unlike the real metal; the moments lower that metal by about 40 meV per Y atom), hcp Zn and fcc Al.", "Our list of phases has no other structure of this formula, so none was compared."], "values": {"formation_energy_eV_per_atom": -0.493, "energy_above_hull_meV_per_atom": 5, "cohesive_energy_eV_per_atom": 3.32, "band_gap_eV": 0.0, "states_at_fermi_level_per_eV_per_atom": 0.6, "unenhanced_sommerfeld_coefficient_mJ_per_K2_per_mol_of_atoms": 1.42, "density_g_per_cm3": 5.26, "volume_Å3_per_atom": 20.41, "magnetic_order": "none", "dimensions_of_bonding": 3, "is_polar": false, "nearest_neighbours_Å": {"Zn–Zn": 2.55, "Zn–Al": 2.57, "Y–Zn": 3.0}, "neighbours": {"Y1": "8 Zn (4 at 3.10, 2 at 3.16 and 2 at 3.24 Å), 4 Al at 3.18 Å and 2 Y at 3.61 Å", "Y2": "8 Zn at 3.00 to 3.19 Å, 4 Al (3 at 3.12 and 1 at 3.16 Å) and 2 Y at 3.59 and 3.61 Å", "Zn1": "1 Zn at 2.57 Å, 3 Al (2 at 2.57 and 1 at 3.32 Å) and 6 Y at 3.06 to 3.24 Å", "Zn2": "2 Zn at 2.55 Å, 1 Al at 2.57 Å and 6 Y at 3.00 to 3.16 Å", "Al": "4 Zn (3 at 2.57 and 1 at 3.32 Å) and 6 Y (3 at 3.12, 1 at 3.16 and 2 at 3.18 Å)"}, "lowest_mixture_of_other_formulas": [{"formula": "Y2Zn3Al", "space_group": "Cm", "share_of_atoms": 0.889, "formation_energy_eV_per_atom": -0.487, "structure_is_by_analogy": true}, {"formula": "YAl2", "space_group": "Fd-3m", "share_of_atoms": 0.111, "formation_energy_eV_per_atom": -0.581, "structure_is_from": "the Materials Project"}], "energy_above_that_mixture_meV_per_atom": 5}, "structure": {"cell": {"a": 10.544, "b": 4.428, "c": 8.476, "beta": 111.82}, "sites": [["Y", "2a", 0, 0, 0], ["Y", "4i", 0.3383, 0, 0.3257], ["Zn", "4i", 0.0718, 0, 0.4066], ["Zn", "4i", 0.2833, 0, 0.9515], ["Al", "4i", 0.3795, 0, 0.7144]], "relaxed_in": "r²SCAN", "before_relaxation": {"source": "a calculated one from the Alexandria database", "space_group": "C2/m", "cell": {"a": 10.555, "b": 4.489, "c": 8.533, "beta": 112.86}, "sites": [["Y", "2a", 0, 0, 0], ["Y", "4i", 0.3369, 0, 0.3266], ["Zn", "4i", 0.0713, 0, 0.4055], ["Zn", "4i", 0.285, 0, 0.9527], ["Al", "4i", 0.3825, 0, 0.7169]]}}, "notes_on_the_results": {"notes": ["The relaxed crystal is itself among the listed phases, one from Alexandria.", "No lower state came from starting with parallel or opposed spins. The first, coarse run had moments, which died in the relaxation."]}, "run_times": {"relaxation_and_ground_state": ["The learned potential PET-MAD, first guess at the structure, which DFT may not use (9 atoms): 14 s on 4 vCPUs (Intel Xeon).", "r²SCAN single point, 3 runs (9 atoms): from 12 s (240 k-points, light settings) to 18 s (64 k-points, spin-polarised) on 4 vCPUs (AMD EPYC), summing to 43 s.", "r²SCAN single point, 9 runs: from 8 s (9 atoms, 192 k-points, spin-polarised, light settings) to 16 s (18 atoms, 120 k-points, spin-polarised, light settings) on 16 vCPUs (AMD EPYC), summing to 1.7 min.", "r²SCAN relaxation, 3 runs (9 atoms, 4 steps): from 16 s (576 k-points) to 28 s (240 k-points, spin-polarised) on 16 vCPUs (AMD EPYC), summing to 66 s.", "r²SCAN single point with band energies (9 atoms, 240 k-points, bands at 369 k-points): 15 s on 16 vCPUs (AMD EPYC).", "Together these used 53 vCPU-minutes."]}}